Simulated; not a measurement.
{"formula": "KAs", "space_group": "P2_12_12_1", "property": "infrared spectrum", "method": {"name": "r²SCAN+rVV10, from the harmonic vibrations at Γ and the Born charges, with the response to a field in r²SCAN", "program": "dft", "known_error": "In our tests of r²SCAN on 200 measured infrared and Raman lines of 41 crystals, half of the frequencies were within 1.6% and nine in ten within 7%, soft ones worst, but no intensity was compared with a measurement."}, "notes": ["By symmetry, the optical modes are 12A, seen in Raman spectra alone; and 11B1 + 11B2 + 11B3, seen in both Raman and infrared spectra.", "Only a few kinds of bond are examined in naming a mode's motion, so it may also stretch others.", "The lines are at their harmonic, transverse frequencies. Stability away from Γ wasn't calculated. Intensities are areas, averaged over directions and for a mole of the formula as it's written. A relative one has the largest as 100, and is null where symmetry forbids the line. Brackets give the direction of the field that is absorbed. Only the main shares of the kinetic energy are given."], "caution": "Some of these results are doubtful; see the notes after them.", "values": {"infrared_active_lines": 33, "strongest_line_cm-1": 135, "its_intensity_km_per_mol": 27.9, "total_intensity_km_per_mol": 152, "highest_polar_longitudinal_frequency_cm-1": 217, "lines": [{"frequency_cm-1": 30, "symmetry": "B1 (∥ c)", "relative_intensity": 0, "raman_active": true, "kinetic_energy": "As 71%, K 29%"}, {"frequency_cm-1": 42, "symmetry": "A", "relative_intensity": null, "raman_active": true, "kinetic_energy": "As 52%, K 48%"}, {"frequency_cm-1": 48, "symmetry": "A", "relative_intensity": null, "raman_active": true, "kinetic_energy": "As 59%, K 41%"}, {"frequency_cm-1": 57, "symmetry": "B2 (∥ b)", "relative_intensity": 29, "raman_active": true, "kinetic_energy": "K 71%, As 29%"}, {"frequency_cm-1": 62, "symmetry": "B3 (∥ a)", "relative_intensity": 3, "raman_active": true, "kinetic_energy": "As 65%, K 35%"}, {"frequency_cm-1": 72, "symmetry": "A", "relative_intensity": null, "raman_active": true, "kinetic_energy": "K 51%, As 49%"}, {"frequency_cm-1": 74, "symmetry": "B3 (∥ a)", "relative_intensity": 31, "raman_active": true, "kinetic_energy": "K 71%, As 29%"}, {"frequency_cm-1": 80, "symmetry": "B2 (∥ b)", "relative_intensity": 4, "raman_active": true, "kinetic_energy": "As 58%, K 42%"}, {"frequency_cm-1": 81, "symmetry": "B1 (∥ c)", "relative_intensity": 3, "raman_active": true, "kinetic_energy": "K 84%, As 16%"}, {"frequency_cm-1": 84, "symmetry": "A", "relative_intensity": null, "raman_active": true, "kinetic_energy": "K 67%, As 33%"}, {"frequency_cm-1": 92, "symmetry": "B1 (∥ c)", "relative_intensity": 28, "raman_active": true, "kinetic_energy": "K 72%, As 28%"}, {"frequency_cm-1": 95, "symmetry": "B3 (∥ a)", "relative_intensity": 4, "raman_active": true, "kinetic_energy": "K 58%, As 42%"}, {"frequency_cm-1": 96, "symmetry": "A", "relative_intensity": null, "raman_active": true, "kinetic_energy": "K 88%"}, {"frequency_cm-1": 99, "symmetry": "B2 (∥ b)", "relative_intensity": 0, "raman_active": true, "kinetic_energy": "K 82%, As 18%"}, {"frequency_cm-1": 104, "symmetry": "B2 (∥ b)", "relative_intensity": 13, "raman_active": true, "kinetic_energy": "K 55%, As 45%"}, {"frequency_cm-1": 107, "symmetry": "B2 (∥ b)", "relative_intensity": 11, "raman_active": true, "kinetic_energy": "As 50%, K 50%"}, {"frequency_cm-1": 107, "symmetry": "A", "relative_intensity": null, "raman_active": true, "kinetic_energy": "As 52%, K 48%"}, {"frequency_cm-1": 110, "symmetry": "B3 (∥ a)", "relative_intensity": 0, "raman_active": true, "kinetic_energy": "K 73%, As 27%"}, {"frequency_cm-1": 112, "symmetry": "B1 (∥ c)", "relative_intensity": 9, "raman_active": true, "kinetic_energy": "K 71%, As 29%"}, {"frequency_cm-1": 114, "symmetry": "B1 (∥ c)", "relative_intensity": 7, "raman_active": true, "kinetic_energy": "K 73%, As 27%"}, {"frequency_cm-1": 116, "symmetry": "B1 (∥ c)", "relative_intensity": 51, "raman_active": true, "kinetic_energy": "As 63%, K 37%"}, {"frequency_cm-1": 122, "symmetry": "B3 (∥ a)", "relative_intensity": 0, "raman_active": true, "kinetic_energy": "K 91%"}, {"frequency_cm-1": 122, "symmetry": "A", "relative_intensity": null, "raman_active": true, "kinetic_energy": "K 75%, As 25%"}, {"frequency_cm-1": 126, "symmetry": "B2 (∥ b)", "relative_intensity": 14, "raman_active": true, "kinetic_energy": "K 62%, As 38%"}, {"frequency_cm-1": 128, "symmetry": "B2 (∥ b)", "relative_intensity": 42, "raman_active": true, "kinetic_energy": "K 93%"}, {"frequency_cm-1": 135, "symmetry": "B3 (∥ a)", "relative_intensity": 100, "raman_active": true, "kinetic_energy": "As 56%, K 44%"}, {"frequency_cm-1": 137, "symmetry": "A", "relative_intensity": null, "raman_active": true, "kinetic_energy": "K 53%, As 47%"}, {"frequency_cm-1": 138, "symmetry": "B1 (∥ c)", "relative_intensity": 0, "raman_active": true, "kinetic_energy": "K 84%, As 16%"}, {"frequency_cm-1": 141, "symmetry": "B3 (∥ a)", "relative_intensity": 13, "raman_active": true, "kinetic_energy": "K 53%, As 47%"}, {"frequency_cm-1": 143, "symmetry": "B3 (∥ a)", "relative_intensity": 17, "raman_active": true, "kinetic_energy": "As 50%, K 50%"}, {"frequency_cm-1": 149, "symmetry": "A", "relative_intensity": null, "raman_active": true, "kinetic_energy": "K 71%, As 29%"}, {"frequency_cm-1": 149, "symmetry": "B2 (∥ b)", "relative_intensity": 40, "raman_active": true, "kinetic_energy": "As 51%, K 49%"}, {"frequency_cm-1": 152, "symmetry": "B1 (∥ c)", "relative_intensity": 3, "raman_active": true, "kinetic_energy": "As 51%, K 49%"}, {"frequency_cm-1": 152, "symmetry": "B3 (∥ a)", "relative_intensity": 0, "raman_active": true, "kinetic_energy": "K 78%, As 22%"}, {"frequency_cm-1": 160, "symmetry": "A", "relative_intensity": null, "raman_active": true, "kinetic_energy": "As 57%, K 43%"}, {"frequency_cm-1": 162, "symmetry": "B1 (∥ c)", "relative_intensity": 80, "raman_active": true, "kinetic_energy": "K 57%, As 43%"}, {"frequency_cm-1": 162, "symmetry": "B2 (∥ b)", "relative_intensity": 9, "raman_active": true, "kinetic_energy": "K 55%, As 45%"}, {"frequency_cm-1": 197, "symmetry": "B3 (∥ a)", "relative_intensity": 0, "raman_active": true, "kinetic_energy": "As 94%", "motion": "stretches As–As"}, {"frequency_cm-1": 199, "symmetry": "A", "relative_intensity": null, "raman_active": true, "kinetic_energy": "As 90%", "motion": "stretches As–As"}, {"frequency_cm-1": 206, "symmetry": "A", "relative_intensity": null, "raman_active": true, "kinetic_energy": "As 94%", "motion": "stretches As–As"}, {"frequency_cm-1": 206, "symmetry": "B3 (∥ a)", "relative_intensity": 0, "raman_active": true, "kinetic_energy": "As 93%", "motion": "stretches As–As"}, {"frequency_cm-1": 209, "symmetry": "B2 (∥ b)", "relative_intensity": 17, "raman_active": true, "kinetic_energy": "As 96%", "motion": "stretches As–As"}, {"frequency_cm-1": 212, "symmetry": "B1 (∥ c)", "relative_intensity": 0, "raman_active": true, "kinetic_energy": "As 95%", "motion": "stretches As–As"}, {"frequency_cm-1": 216, "symmetry": "B1 (∥ c)", "relative_intensity": 8, "raman_active": true, "kinetic_energy": "As 96%", "motion": "stretches As–As"}, {"frequency_cm-1": 216, "symmetry": "B2 (∥ b)", "relative_intensity": 5, "raman_active": true, "kinetic_energy": "As 97%", "motion": "stretches As–As"}]}, "structure": {"cell": {"a": 6.398, "b": 6.62, "c": 11.515}, "sites": [["K", "4a", 0.0962, 0.1072, 0.4172], ["K", "4a", 0.1714, 0.343, 0.7838], ["As", "4a", 0.0914, 0.5633, 0.5315], ["As", "4a", 0.1726, 0.1777, 0.1142]], "relaxed_in": "r²SCAN+rVV10", "starting_structure": "a measured one from the Crystallography Open Database"}, "ground_state": {"method": "r²SCAN+rVV10", "program": "dft", "energy_above_hull_meV_per_atom": 0, "magnetic_order": "none"}, "notes_on_the_results": {"notes": ["The second strongest line, at 162 cm⁻¹, is 80% as strong as the strongest, so a small error could make them change places.", "The Born charges, as means over directions and each element's atoms, are 1.10 for K and −1.10 for As. A line's dipole needn't follow from the mean Born charges, since their principal values run from −1.54 to −0.37 for As.", "The remaining notes are on the crystal's structure and ground state.", "At its size, the gap in r²SCAN+rVV10 is typically 20 to 40% too narrow, by our tests, and can be under half the real one."]}, "run_times": {"this_property": ["r²SCAN+rVV10 finite-difference Γ-point phonons with their ground state (16 atoms, 48 k-points): 2.5 min on 16 vCPUs (AMD EPYC).", "r²SCAN DFPT permittivity and Born charges with their ground state (16 atoms, 48 k-points, 224-point k-mesh for the density and further k-points of its own for the field's response): 1.9 min on 16 vCPUs (AMD EPYC).", "Together these used 71 vCPU-minutes."]}}